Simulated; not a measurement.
{"formula": "BiNbO4", "space_group": "C2", "property": "refractive index and optical absorption", "method": {"name": "r²SCAN with spin–orbit coupling, by independent particles, with the shift that would give HSE06's gap without the coupling, and without excitons, local fields or phonons", "program": "dft", "known_error": "In our tests it missed 15 measured gaps of compounds of Tl, Pb or Bi by 0.4 eV on average, mostly too low, and eight refractive indices were 4% too high."}, "notes": ["Each transition is smeared by 0.1 eV, which limits how well an onset is placed.", "The onsets share the error of HSE06's gap. In our tests on 25 oxides of early transition metals to which it gave 2 to 4 eV, HSE06 missed the measured gap, mostly an edge of absorption, by 0.4 eV on average, and was usually too wide.", "The remaining notes are on the crystal's structure and ground state.", "With spin–orbit coupling a gap in r²SCAN is usually too narrow, so it needn't be nearer the real one than the gap without."], "caution": "The crystal's structure or ground state is in some doubt; see the notes after the results.", "structure": {"cell": {"a": 6.081, "b": 5.625, "c": 5.816, "beta": 111.22}, "sites": [["Bi", "2a", 0, 0, 0], ["Nb", "2b", 0, 0.3713, 0.5], ["O", "4c", 0.1348, 0.2892, 0.8487], ["O", "4c", 0.2472, 0.0778, 0.4513]], "relaxed_in": "r²SCAN", "starting_structure": "a calculated one from the Alexandria database"}, "values": {"refractive_index_at_long_wavelengths": 2.24, "electronic_permittivity": 5.03, "refractive_index_at_589_nm": 2.33, "refractive_index_at_589_nm_by_polarisation": {"along b": 2.21, "at 25° from c": 2.23, "at 46° from a": 2.54}, "birefringence_at_long_wavelengths": 0.283, "birefringence_at_589_nm": 0.329, "abbe_number": 19, "onset_of_direct_absorption_at_1_per_μm_eV": 3.99, "onset_above_band_gap_eV": 0.46, "onset_of_direct_absorption_at_10_per_μm_eV": 4.33, "direct_absorption_at_589_nm_per_μm": 0, "efficiency_of_an_ideal_solar_cell_0.5_μm_thick_by_direct_absorption_percent": 0.0}, "ground_state": {"method": "r²SCAN", "program": "dft", "energy_above_hull_meV_per_atom": 105, "magnetic_order": "none"}, "notes_on_the_results": {"notes": ["Every transition is moved up by 0.87 eV, which without the coupling would make the least direct gap 4.46 eV, as in HSE06. The coupling narrows r²SCAN's least direct gap by 0.48 eV, to 3.11 eV, which the shift makes 3.98 eV. It narrows r²SCAN's band gap by 0.15 eV, and the same change turns the 3.68 eV in HSE06 into 3.53 eV.", "The polarisations' onsets lie close together: their spread, from where one reaches 1 per μm to where all do, is 0.07 eV.", "Up to 11 eV, the mean ε₂, smoothed by 0.1 eV, has peaks of 8.2 at 5.9 eV and 5.0 at 9.1 eV.", "Without the coupling, by the same functional and shift, absorption would reach 1 per μm at 4.55 eV, which is 0.87 eV above its band gap of 3.68 eV; the spread between polarisations would be 0.25 eV; the index at 589 nm would be 2.28; the Abbe number would be 22.1; a film's efficiency would be 0.0%.", "The remaining notes are on the crystal's structure and ground state.", "The crystal lies 105 meV per atom above another structure of this formula, a measured one (COD 1532718) in space group Pnna.", "Without spin–orbit coupling, a wide gap in r²SCAN of an oxide of Bi is typically within about 10% of the measured edge of absorption."]}, "run_times": {"this_property": ["r²SCAN single point (6 atoms, 96 k-points): 6 s on 4 vCPUs (AMD EPYC).", "HSE06 single point with band energies (6 atoms, 96 k-points, bands at 4 k-points): 14 s on 16 vCPUs (AMD EPYC).", "r²SCAN+SOC single point with band energies (6 atoms, 96 k-points, with a search for the band edges over many further k-points): 8 s on 16 vCPUs (AMD EPYC).", "r²SCAN+SOC single point with independent-particle optics (6 atoms, 192 k-points, 12,288-point k-mesh for the optics, 102 bands): 11 min on 16 vCPUs (AMD EPYC).", "r²SCAN single point with independent-particle optics (6 atoms, 192 k-points, 12,288-point k-mesh for the optics, 51 bands): 99 s on 16 vCPUs (AMD EPYC).", "r²SCAN single point with independent-particle optics (6 atoms, 192 k-points, 51 bands, k·p interpolation between the k-points): 25 s on 4 vCPUs (AMD EPYC).", "Together these used 3.5 vCPU-hours."]}}